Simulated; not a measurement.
{"formula": "La2O2Te", "space_group": "I4/mmm", "property": "an insulator's quasiparticle gap, as photoemission measures it", "method": {"name": "G₀W₀, starting from the crystal as relaxed in r²SCAN", "program": "dft", "settings": {"start": "r²SCAN"}, "as_run": ["G₀W₀ from r²SCAN, by the DFT code, on the structure that r²SCAN relaxed in the DFT code, with the screening's full dependence on frequency and without spin–orbit coupling or phonons. G₀W₀'s gap includes the effect of the self-energy's off-diagonal terms."], "by_quantity": ["band gap, least direct gap: G₀W₀ from r²SCAN"], "in_general": "One step of many-body perturbation theory corrects a starting functional's band edges for screened exchange and correlation. Excitons, phonons and spin–orbit coupling, which usually lower absorption edges, are left out. Started from r²SCAN it averaged 0.1 eV above 24 simple solids' measured gaps, and started from HSE06 0.3, scattering by 0.2. Those tests extrapolated the basis, where this calculation takes the DFT code's correction for it, and their errors needn't hold where compact d or f levels form a band edge. None of these tests had the self-energy's off-diagonal terms. The DFT code calculates the quasiparticle levels. Our own scripts extrapolate them in k-points, apply the DFT code's correction for the incomplete basis and the effect of its off-diagonal terms, interpolate the corrections onto the crystal's denser bands, and for heavy atoms may estimate spin–orbit coupling from its effect in r²SCAN."}, "caution": "Some of these results are doubtful; see the notes after them.", "structure": {"cell": {"a": 4.131, "c": 13.159}, "sites": [["La", "4e", 0, 0, 0.3409], ["O", "4d", 0, 0.5, 0.25], ["Te", "2a", 0, 0, 0]], "relaxed_in": "r²SCAN", "starting_structure": "a measured one from the Crystallography Open Database"}, "values": {"band_gap_by_G₀W₀_from_r²SCAN_in_eV": 3.25, "least_direct_gap_by_G₀W₀_from_r²SCAN_in_eV": 3.54, "excess_of_the_least_direct_gap_over_the_band_gap_by_G₀W₀_from_r²SCAN_in_eV": 0.29}, "notes_on_the_results": {"notes": ["G₀W₀ from r²SCAN, by the DFT code, on the structure that r²SCAN relaxed in the DFT code, with the screening's full dependence on frequency and without spin–orbit coupling or phonons. G₀W₀'s gap includes the effect of the self-energy's off-diagonal terms.", "Band gap by G₀W₀: 3.25 eV, indirect, from a point near k = (0.33, 0, 0) to a point near k = (0.4, 0.4, 1). The least direct gap is 3.54 eV, at the zone-boundary point k = (0, 0, 1). In r²SCAN the conduction-band bottom is at the zone-boundary point k = (0, 0, 1), where G₀W₀'s band is too near its own bottom to tell which is lower. Here k is in the reciprocal axes of the conventional cell.", "In r²SCAN, G₀W₀'s two edge states lie 2.48 eV apart. With bare exact exchange in place of r²SCAN's exchange and correlation they would lie 8.3 eV apart, so screening and the bands' mixing together take back 5.1 eV. The quasiparticles' weights Z are 0.79 at the top and 0.80 at the bottom.", "Convergence: 72 k-points, with the screening and the empty bands cut off at 100 eV, give an unconverged 3.14 eV between the two states that form the edges once the basis is corrected, but before the bands mix. Extrapolating the mesh, from 32 and 72 points, changes that by +0.02 eV. The DFT code's own correction for the incomplete basis, taken from two further runs on that finer mesh, one without it and one with it and with the program's own choice of bands and screening cutoff, changes it by +0.10 eV. The self-energy's off-diagonal terms, which let the bands mix, are from one more run on that mesh, with more bands, and change the gap by 0.00 eV. An edge lies between the mesh's points, where the correction is interpolated. The numerical error is about ±0.28 eV, mostly from the basis. That error's share from the basis isn't measured for this crystal, but is taken as 40% of the correction, and at least 0.25 eV. That of the mixing is taken as 1% of the gap.", "r²SCAN can mix the empty f levels of La with the d levels, which the off-diagonal terms can undo. The weights Z, the gaps between the same states and any remark on the bands' order are for the states before they mix. The compact f levels of La converge very slowly with the basis in GW, so where they form a band edge, the gap rests on the DFT code's correction for that basis, and may be off by a few tenths of an eV. Spin–orbit coupling narrows r²SCAN's gap by 0.19 eV. Its effect varies with k, and applied point by point it would leave G₀W₀ with about 3.09 eV.", "The self-energy's off-diagonal terms, which G₀W₀ usually leaves out, are included here. On their run's k-mesh, the off-diagonal terms narrow G₀W₀'s least direct gap by 0.23 eV."], "on_the_method": {"caveats": ["r²SCAN can mix the empty f levels of La with the d levels, which the off-diagonal terms can undo. The weights Z, the gaps between the same states and any remark on the bands' order are for the states before they mix. The compact f levels of La converge very slowly with the basis in GW, so where they form a band edge, the gap rests on the DFT code's correction for that basis, and may be off by a few tenths of an eV.", "The self-energy's off-diagonal terms, which G₀W₀ usually leaves out, are included here.", "An edge lies between the mesh's points, where the correction is interpolated. The numerical error is about ±0.28 eV, mostly from the basis. That error's share from the basis isn't measured for this crystal, but is taken as 40% of the correction, and at least 0.25 eV. That of the mixing is taken as 1% of the gap."], "uncertainty_of_the_calculation": {"band gap": "0.28 eV"}}}, "run_times": {"this_calculation": ["G₀W₀@r²SCAN quasiparticle energies with their ground state, 2 runs (5 atoms, 280 bands, 100 eV screening cutoff): 34 s (32 k-points) and 75 s (72 k-points) on 4 vCPUs (Intel Xeon).", "G₀W₀@r²SCAN quasiparticle energies without the basis correction, with their ground state (5 atoms, 72 k-points, 280 bands, 100 eV screening cutoff): 42 s on 4 vCPUs (Intel Xeon).", "G₀W₀@r²SCAN quasiparticle energies with the basis correction, with their ground state (5 atoms, 72 k-points, 210 bands, 100 eV screening cutoff): 44 s on 4 vCPUs (Intel Xeon).", "G₀W₀@r²SCAN quasiparticle energies with the basis correction and off-diagonal terms, with their ground state (5 atoms, 72 k-points, 246 bands, 100 eV screening cutoff): 91 s on 4 vCPUs (Intel Xeon).", "r²SCAN single point with band energies (5 atoms, 100 k-points, bands at 10 k-points): 13 s on 4 vCPUs (Intel Xeon).", "r²SCAN+SOC single point with band energies (5 atoms, 100 k-points, with a search for the band edges over many further k-points): 7 s on 16 vCPUs (Intel Xeon).", "Together these used 22 vCPU-minutes."]}}